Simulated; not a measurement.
{"formula": "Zr8In2C3N3", "space_group": "P-3m1", "property": "plasma frequency and Fermi velocity", "method": {"name": "r²SCAN", "program": "The DFT code and BoltzTraP2 26.3.1", "known_error": "In our tests on 28 metals, its plasma frequencies missed the measured ones by 13% in the median and were mostly too high, most of all in the magnets Fe and FeSn, at 1.7 and 2.6 times the measured."}, "notes": ["BoltzTraP2 interpolated the bands from 2156 irreducible k-points. The sums over the Fermi surface are at 300 K, without spin–orbit coupling. The plasma frequency is Drude's, unscreened. All electrons are taken to have one mean free path λ, which isn't calculated. Correlations that make electrons heavier are left out."], "values": {"plasma_frequency_eV": 2.59, "rms_fermi_velocity_1e5_m_per_s": 4.16, "resistivity_times_mean_free_path_1e-16_ohm_m2": 31.5, "lowest_plasma_frequency_eV": 1.68, "highest_plasma_frequency_eV": 2.95, "resistivity_times_mean_free_path_along_best_axis_1e-16_ohm_m2": 24.9, "resistivity_times_mean_free_path_along_worst_axis_1e-16_ohm_m2": 67.0}, "structure": {"cell": {"a": 3.322, "c": 25.516}, "sites": [["Zr", "2c", 0, 0, 0.1546], ["Zr", "2c", 0, 0, 0.3506], ["Zr", "2d", "1/3", "2/3", 0.0513], ["Zr", "2d", "1/3", "2/3", 0.4477], ["In", "2d", "1/3", "2/3", 0.2536], ["C", "1a", 0, 0, 0], ["C", "2d", "1/3", "2/3", 0.8905], ["N", "1b", 0, 0, 0.5], ["N", "2d", "1/3", "2/3", 0.6017]], "relaxed_in": "r²SCAN", "starting_structure": "a calculated one from the Open Quantum Materials Database"}, "ground_state": {"method": "r²SCAN", "program": "dft", "energy_above_hull_meV_per_atom": 31, "magnetic_order": "none"}, "notes_on_the_results": {"notes": ["The plasma frequency is 2.95 eV in the ab plane and 1.68 along c, with a root mean square of 2.59. On their own k-mesh, these sums have 0.23 states per eV and atom at the Fermi level.", "The resistivity times λ is 24.9 × 10⁻¹⁶ Ω m² in the ab plane and 67.0 along c, with a harmonic mean of 31.5."]}, "run_times": {"this_property": ["r²SCAN single point with band energies, 10 runs (16 atoms, 225 k-points): from 10 s (bands at 48 k-points) to 55 s (bands at 1,078 k-points) on 16 vCPUs (AMD EPYC), summing to 5.6 min.", "BoltzTraP2, band interpolation and Boltzmann transport, 5 runs (16 atoms, 7 bands): from 4 s (48 irreducible k-points) to 41 s (2,156 irreducible k-points) on 4 vCPUs (AMD EPYC), summing to 63 s.", "Together these used 94 vCPU-minutes."]}}